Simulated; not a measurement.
{"formula": "TiRuRhAl", "space_group": "F-43m", "property": "Raman spectrum", "method": {"name": "harmonic modes at Γ, from force constants, Born charges and Raman tensors by perturbation theory in r²SCAN, with Placzek's formula for a powder's areas at 532 nm and 300 K, off resonance", "program": "The DFT code, with our own scripts for the modes, their symmetries and their areas", "known_error": "In our tests on 40 insulators, half of 110 measured Raman lines were met within 1.4%, and nine in ten within 7%."}, "notes": ["Strongest means of largest area. Widths aren't calculated, and a narrow line may stand taller.", "Stability away from Γ wasn't calculated.", "The remaining notes are on the crystal's structure and ground state.", "In an intermetallic compound, boride, carbide or silicide of a transition metal, the gap in r²SCAN can be too wide as well as too narrow."], "caution": "Some of these results are doubtful; see the notes after them.", "values": {"lines_allowed_by_symmetry": 3, "strongest_line_cm-1": null, "strongest_line_percent_of_area": null, "strongest_line_efficiency_1e-9_per_cm_per_sr": null, "total_efficiency_1e-9_per_cm_per_sr": null, "lines": [{"frequency_cm-1": 239, "symmetry": "T2", "area_percent_of_strongest": null, "kinetic_energy_and_motion": "Rh 59%, Ru 36%"}, {"frequency_cm-1": 254, "symmetry": "T2", "area_percent_of_strongest": null, "kinetic_energy_and_motion": "Ti 69%, Ru 25%"}, {"frequency_cm-1": 324, "symmetry": "T2", "area_percent_of_strongest": null, "kinetic_energy_and_motion": "Al 87%"}], "optical_modes_by_where_symmetry_allows_them": {"Raman and infrared": "3T2"}, "mean_electronic_permittivity": null}, "structure": {"cell": {"a": 6.048}, "sites": [["Ti", "4a", 0, 0, 0], ["Ru", "4c", 0.25, 0.25, 0.25], ["Rh", "4d", 0.75, 0.75, 0.75], ["Al", "4b", 0.5, 0.5, 0.5]], "relaxed_in": "r²SCAN", "starting_structure": "a calculated one from the Alexandria database"}, "ground_state": {"method": "r²SCAN", "program": "dft", "energy_above_hull_meV_per_atom": 0, "magnetic_order": "none"}, "notes_on_the_results": {"notes": ["In r²SCAN the crystal has almost no gap, so any laser would be in resonance.", "In r²SCAN the gap is only 0.08 eV, under our limit of 0.1 eV, below which the response to a field may not be converged.", "In r²SCAN the least direct gap is only 0.11 eV, under our limit of 0.7 eV, below which a response of third order depends strongly on the gap, and may not be converged. So the lines' areas, the permittivity and any longitudinal frequency are unsettled, and nothing that rests on them counts as a value.", "By the unsettled areas, the line of largest area, at 239 cm⁻¹ and of symmetry T2, has an efficiency of 1938485 × 10⁻⁹ per cm and steradian, and 96% of the area of all the transverse lines. Together, they have 2018585 × 10⁻⁹ per cm and steradian.", "With a least direct gap of only 0.11 eV in r²SCAN, the Raman strengths are rough, and in our test a gap of 1.2 eV gave ZnO the wrong strongest line. They grow fast as a gap narrows, so any error in the gap shows in them, and a laser of 2.33 eV that is near the real gap, or above it, gives other strengths, by resonance.", "Polar modes are given at their transverse frequencies, with only the Raman area that is scattered within about 15 cm⁻¹ of those. Their longitudinal and oblique waves scatter at other frequencies, up to 331 cm⁻¹, and are left out of the lines, the total and the shares."]}, "run_times": {"this_property": ["r²SCAN DFPT Γ-point phonons with their ground state (4 atoms, 15×15×15 k-mesh): 1.9 min on 16 vCPUs (AMD EPYC).", "r²SCAN DFPT Γ-point phonons, permittivity and Born charges with their ground state (4 atoms, 9×9×9 k-mesh, 33×33×33 k-mesh for the density and further k-points of its own for the field's response): 2.1 min on 4 vCPUs (AMD EPYC).", "r²SCAN DFPT Raman tensors and χ⁽²⁾ with their ground state (4 atoms, 6×6×6 k-mesh, 27×27×27 k-mesh for the density and further k-points of its own for the field's response): 9.7 min on 16 vCPUs (AMD EPYC).", "Together these used 3.2 vCPU-hours."]}}